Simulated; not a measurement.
{"material": "amorphous Ge₄₄Sb₂₅Se₃₁", "family": "infrared chalcogenide glasses", "design": {"base": "Ge", "second": "Se", "second_percent": 31, "third": "Sb", "third_percent": 25, "fourth": null, "fourth_percent": 0}, "nominal_atomic_percent": {"Ge": 44.0, "Sb": 25.0, "Se": 31.0}, "method": "A learned potential (a NEP) cooled 6 melts of about 100 atoms (starting temperature 1200 K) at 0.7 K/ps, under 0.3 GPa, and another, PET-MAD, annealed them. r²SCAN+rVV10 then relaxed each glass's atoms and volume at 0 K. The melts were cooled under a load, which was chosen to bring six trial glasses near their measured densities. So fast a quench leaves more disorder than a real glass has, and the composition may really crystallise or unmix. The cells were relaxed in r²SCAN+rVV10 at one k-point, without spin, first by VASP and then more tightly by our DFT code, which moved a cell's atoms by up to 0.50 Å. The density, the neighbours, the spectrum and HSE06's levels are our DFT code's, of the cells as it left them. The moduli, the formation energy and any dielectric constant are VASP's, of the cells as VASP had left them. A cell counts as relaxed if no force is over 0.15 eV/Å. A learned potential proposes how the ions follow a strain or a field, and directions in which it slides are pinned. That can leave one cell's modulus a fifth too high. The moduli are Voigt's averages, an upper bound. Neighbours are counted within 0.4 Å of the sum of their covalent radii but not across four-membered rings, and their means are over the atoms. The mean bond length averages each kind of bond's median. The formation energy is from the elements' crystals and molecules, whose runs had their own cutoff and k-meshes, with no correction. The electrons' responses are plain r²SCAN's. The spectrum is our DFT code's, of independent electrons on a 2×2×2 mesh, with the empty bands raised by HSE06's shift. Tauc's line is fitted where α is 100,000 to 400,000 per cm. The index is at 1550 nm, from that spectrum alone. The index leaves out the defects' absorption, below the Tauc gap or under 0.25 eV in r²SCAN. A nearly gapless cell's index can be a fifth from the others'. In plain r²SCAN the mean gap of the cells is 0.42 eV at Γ, but 0.19 eV on the spectrum's mesh, so a gap at Γ can overstate a cell's band gap.", "check_against_measurements": {"summary": "Against measurements on chalcogenide films and glasses, this method's mean error, and its root-mean-square error in a change, were: density 3% low and 4% (32 cases, and 1 with no value); Young's modulus 14% low and 20% (32 cases); index 7% high and 11% (18 cases); dielectric constant κ 4% high and 24% (8 cases, and 2 with no value); Tauc gap 22% low and 29% (27 cases). Over amorphous materials of all sorts, they were 1% high and 2% for 50 bond lengths, and 1% high and 13% for 53 coordination numbers. Between like materials the Tauc gap did no better than predicting no change. There were too few cases to judge dielectric constant κ. No formation energy or thermal conductivity was compared. The check didn't have our DFT code's relaxation, spectra and levels, so the errors with those are untested.", "properties": {"density": {"bar": "met", "least_change_taken_as_resolved": "10%"}, "Young's modulus": {"bar": "missed, with an error in a change of 20%, against a bar of 13% and 44% for predicting no change", "least_change_taken_as_resolved": "22%"}, "refractive index": {"bar": "missed, with an error in a change of 11%, against a bar of 3.5% and 22% for predicting no change", "least_change_taken_as_resolved": "13%"}, "mean bond length": {"bar": "missed, with an error in a change of 2.7% among films, against a bar of 2% and 22% for predicting no change", "least_change_taken_as_resolved": "4%"}, "mean coordination number": {"bar": "missed, with an error in a change of 13% (15% among films), against a bar of 10% and 69% for predicting no change", "least_change_taken_as_resolved": "17%"}}, "failed": {"Tauc gap, between like materials": "an error in a change of 29%, against a bar of 9% and 24% for predicting no change"}}, "density_g_per_cm3": {"mean": 5.178, "standard_error": 0.02, "cells": 6}, "youngs_modulus_gpa": null, "refractive_index": {"mean": 4.425, "standard_error": 0.053, "cells": 6}, "static_dielectric_constant": {"mean": 24.405, "standard_error": 1.392, "cells": 2}, "tauc_gap_ev": {"mean": 0.432, "standard_error": 0.036, "cells": 6}, "mean_coordination": {"mean": 3.2, "standard_error": 0.011, "cells": 6}, "mean_bond_length_angstrom": {"mean": 2.569, "standard_error": 0.006, "cells": 6}, "formation_energy_ev_per_atom": {"mean": -0.003, "standard_error": 0.003, "cells": 6}, "reuss_lower_bound_on_youngs_modulus_gpa": null, "neighbours": {"Ge": {"Ge": {"number": 1.598, "median_distance_angstrom": 2.492}, "Sb": {"number": 1.015, "median_distance_angstrom": 2.696}, "Se": {"number": 1.265, "median_distance_angstrom": 2.419}}, "Sb": {"Ge": {"number": 1.787, "median_distance_angstrom": 2.696}, "Sb": {"number": 1.0, "median_distance_angstrom": 2.92}, "Se": {"number": 0.48, "median_distance_angstrom": 2.659}}, "Se": {"Ge": {"number": 1.796, "median_distance_angstrom": 2.419}, "Sb": {"number": 0.387, "median_distance_angstrom": 2.659}}}, "spectrum": {"note": "Near and below the gap it includes the defect states that so fast a quench leaves. There one cell's transition can dominate, and so coarse a mesh can exaggerate it. Points that those lowest transitions dominate are left out.", "photon_energy_ev": [0.9, 1.4, 1.9, 2.4, 2.9, 3.4], "epsilon_2": [7.64, 9.97, 12.236, 13.931, 14.641, 14.803]}, "each_cells_hse06_gap_between_levels_at_gamma_ev": [0.596, 0.829, 0.656, 0.578, 0.556, 0.467], "hse06_shift_of_the_spectrum_ev": 0.259, "each_cells_refractive_index": [4.467, 4.473, 4.376, 4.474, 4.58, 4.211], "notes_on_the_results": {"why_null": "Values of youngs_modulus_gpa and reuss_lower_bound_on_youngs_modulus_gpa that aren't known to be sound are left out.", "remarks": ["Cell 1 gave no response to a field. The electrons didn't reach self-consistency.", "Cell 4 gave no response to a field. As VASP had left it, its Born charges missed their sum rule by over 0.1 e an atom, as a stalled run's can, and it is left out.", "HSE06's highest filled and lowest empty levels at Γ may be a defect's.", "HSE06's shift is how much further apart it puts the six levels on each side of the gap, on average, than r²SCAN does.", "Tauc's line is fitted to the cells' mean r²SCAN spectrum of independent electrons, raised by HSE06's shift, where α is 100,000 to 400,000 cm⁻¹.", "The cells that have a spectrum have a mean density of 5.178 g/cm³.", "These cells' mean spectrum absorbs at the index's wavelength (α is about 60,000 cm⁻¹), so that figure is the real part."]}, "run_times": ["melt and quench on a learned NEP in LAMMPS, and an anneal on PET-MAD-S 1.6, 6 runs (97 to 103 atoms): 957 to 1,499 s each on 4 vCPUs (AMD EPYC).", "r²SCAN+rVV10 relaxation in our DFT code, 6 runs (97 to 103 atoms): 80 to 205 s each on 8 vCPUs (AMD EPYC, Intel Xeon).", "r²SCAN optical spectrum and HSE06 levels in our DFT code, 6 runs (97 to 103 atoms): 111 to 208 s each on 16 vCPUs (AMD EPYC, Intel Xeon)."]}